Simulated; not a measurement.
{"property": "binding of a point defect to a dislocation", "host": "GaAs", "host_structure": "zinc-blende", "dislocation": "perfect 60° dislocation", "burgers_vector": "1/2⟨110⟩, 4.01 Å long", "line": "⟨110⟩", "glide_plane": "{111}", "core": "As core", "form": "glide set, with a 5/7 ring and a single period (rings as seen along the line)", "defect": "Cr in place of Ga", "series": ["Substitutes for Ga, and its vacancy, at the perfect 60° dislocation (As core) in GaAs, by defect", "Cr in place of Ga at the dislocations of GaAs, by dislocation"], "definition": "The defect's energy in the perfect crystal less that at its best place found at the core, each over the same cell without it, so that a positive value means attraction. The defect is defined by the atoms added and removed, and may take any shape. The main value has the Fermi level at the middle of each method's own gap, and on each side the charge that HSE06 makes stable there, among those found. The cores' own bands keep their filling.", "cell": "A periodic cell of 576 atoms, 16.0 Å long along the line, has two straight dislocations of opposite sign. Each lies 20 Å from the nearest other, and the cell was strained to cancel its mean stress, except along the line. They were begun undissociated, and the cell is too small for widely split partials. The two cores are chemically unlike, and can carry opposite charges, which shifts each one's electrostatic potential. One dislocation takes the defect.", "method": "Plane-wave PAW DFT in our DFT code, at 0 K, with no vibrations or spin–orbit coupling. Every run has a cutoff of 330 eV (the middle of its fade, and below the program's default for many elements), with our DFT code's larger frozen core for As, and Gaussian smearing of 0.01 eV. r²SCAN relaxed the structures, at its own lattice. The values in HSE06 and a dielectric-dependent r²SCAN hybrid (8.6% exact exchange, which is 1/ε∞ in r²SCAN) are single points on those. Each supercell's energy follows our DFT code's search for lower electronic states, magnetic ones included. The reference is a perfect supercell of 576 atoms with the same length along the line. Forces are under 0.02 eV/Å, at the k-point (¼, ¼, ¼). Charged cells have Kumagai and Oba's correction, with r²SCAN's static permittivity (a mean of 13.7), and the two cells are aligned by the potential at the atoms farthest from the cores. A charge counts only where our own test finds its carriers bound to the defect, and not spread through the cell or along a core. A carrier that only a hybrid's own relaxation would trap is missed.", "search": "At the core the learned potential PET-OMat made 55 relaxations, from unlike sites and from random leaps. At each charge of the main search another learned potential relaxed 35 starts. DFT relaxed 27 structures: the lowest of those and some sites picked for their strain or bonding, and at other charges its own lowest, and some in or beside the form in which the clean core traps a pair of carriers. The perfect crystal was searched likewise, with 5 in DFT.", "known_errors": "This kind of calculation missed its small check against measurements. In Si, r²SCAN binds neutral O 44% and neutral B 90% more strongly than measured, and neutral Au 53% more weakly, though measurements average over sites. A weaker check of sites, mostly against images of nitride alloys, passed with 9 of 10: in eight cases in GaN, AlN and diamond (four from one experiment) r²SCAN puts the solute on the observed side of the core, as its size alone would, and in GaN it picks the dislocation that gathers more Al, but not the one that gathers more Mg. Binding energies in other hosts, and the charge levels, are unchecked. In 15 repeats, a cell with 1.8 times the atoms changed r²SCAN's binding by 0.025 eV (3%) on average, and by up to 0.08 eV (20%) for a charged dopant in GaAs. In 5, a longer line changed it by 0.016 eV (1%) on average. In 29 random cases, two searches from different seeds, one twice as wide and neither with exchanges of atoms, gave main values within 0.05 eV in 25. For a vacancy and an interstitial in SiC they differed by 0.6 and 0.7 eV (19 and 66%). In 6 cases the energy at some charge differed by over 0.1 eV, so the other charges and the levels are less sure. On 67 bindings in 14 semiconductors, r²SCAN in VASP differed by 0.024 eV (2%) on average, and at most by 0.18 eV (43%), for Cu in InP. That leaves out five in which VASP ended in another spin state, and those in which it gave no value. In 58 tests of r²SCAN, PBEsol and RPBE on small cells, these settings gave forces within 0.5% of those at 600 eV with the default cores.", "charge": {"at_the_core": 0, "in_the_perfect_crystal": -1}, "binding_energy_eV": {"r²SCAN": 1.08, "HSE06": 0.9, "dielectric-dependent r²SCAN hybrid": 0.98}, "agreement": "All find attraction. They span 0.18 eV, or 18% of their mean size.", "by_charge": {"+2": {"r²SCAN at the core": "5 As at 2.44–2.67 Å, 3.0 μB", "r²SCAN in the perfect crystal": "not calculated"}, "+1": {"r²SCAN at the core": "5 As at 2.42–2.67 Å, 4.0 μB", "r²SCAN in the perfect crystal": "4 As at 2.43 Å, 2.0 μB", "binding_eV": {"r²SCAN": 0.91, "HSE06": 1.51}}, "0": {"r²SCAN at the core": "5 As at 2.41–2.66 Å, 3.0 μB", "r²SCAN in the perfect crystal": "4 As at 2.44–2.46 Å, 3.0 μB", "binding_eV": {"r²SCAN": 0.91, "HSE06": 0.97}}, "−1": {"r²SCAN at the core": "5 As at 2.41–2.67 Å, 4.0 μB", "r²SCAN in the perfect crystal": "4 As at 2.46–2.48 Å, 4.0 μB", "binding_eV": {"r²SCAN": 0.8, "HSE06": 0.78}}, "−2": {"r²SCAN at the core": "not calculated", "r²SCAN in the perfect crystal": "4 As at 2.47 Å, 5.0 μB, and metastable, as freeing carriers to a band gains 0.27 eV"}}, "charge_levels": {"about": "Transitions between the charges that count, in eV above the perfect crystal's valence edge, so with no shallow, hydrogen-like ones. HSE06 has only the charges that r²SCAN makes stable, or nearly so, in or near its gap, at the core or in the crystal. The core's are given only within the window in which the clean core stays neutral, as judged by the clean array's bands and by opening or forming a bond to trap two carriers, with like trials of one. Here it's narrowed by a deeper trap, which separate runs found by relaxing a guest's charged form without the guest.", "r²SCAN": {"crystal's_gap": 0.96, "in_the_perfect_crystal": {"+1/0": 0.17, "0/−1": 0.65}, "window": [0.16, 0.72], "at_the_core": {"+2/0": 0.23}, "binding_eV_with_the_Fermi_level_at_the_window's_ends": [1.04, 0.84]}, "HSE06": {"crystal's_gap": 1.36, "in_the_perfect_crystal": {"+1/0": 0.09, "0/−1": 0.62}, "window": [0.39, 1.08], "at_the_core": {"+1/0": 0.63, "0/−1": 0.8}, "binding_eV_with_the_Fermi_level_at_the_window's_ends": [1.21, 0.78]}}, "by_place": {"about": "r²SCAN's binding at each unlike place that it relaxed, with the charge 0 there and in the perfect crystal. It leaves out 1 where the defect didn't hold that charge or the other dislocation changed, which may be lower.", "columns": ["x from the core's middle (Å)", "y", "the clean site's volume (% over the crystal's)", "nearest atoms", "binding (eV)"], "rows": [[-2.1, 0.6, -1.8, "5 As at 2.41–2.66 Å", 0.91], [1.3, 0.5, 0.4, "5 As at 2.43–2.66 Å", 0.7], [4.5, -2.4, -2.3, "4 As at 2.42–2.47 Å", 0.59], [0.7, 3.7, 10.9, "4 As at 2.50–2.61 Å", 0.46], [1.2, -2.6, -6.3, "4 As at 2.39–2.45 Å", 0.29], [-8.6, 10.7, 0.2, "4 As at 2.45–2.46 Å", 0.07, "between the dislocations"]]}, "structures_in_r²SCAN": {"about": "Of the main states. Atoms are given in Å from the guest, with z along the line, and at the core y normal to {111}. The crystal's nearest neighbours are 2.45 Å apart. A Löwdin charge depends on its basis, and suits only a comparison of the two places.", "clean_core": {"period_ang": 4.01, "in_8.02_ang_of_line": {"rings_of_3_4_5_or_7_atoms": {"5": 2, "7": 6}, "atoms_without_their_four_usual_neighbours": {"As bonded to 1 As and 2 Ga": 2, "As bonded to 1 As and 3 Ga": 2}}, "shortest_and_longest_bonds_ang": {"Ga–As": [2.38, 2.63], "As–As": [2.46, 2.46]}, "least_and_greatest_bond_angle_deg": [83, 137]}, "at_the_core": {"ang_from_the_core's_middle": 2.1, "side": "away from the extra half-plane (stretched)", "clean_site's_Voronoi_volume_percent_over_the_crystal's": -1.8, "clean_site's_neighbours": {"As": 4}, "electron's_potential_energy_at_the_clean_site_over_the_far_atoms'_eV": 0.01, "nearest_atoms": "5 As at 2.41–2.66 Å", "ang_off_its_site": 0.42, "host_atoms_that_moved_over_0.3_bonds": 0, "Lowdin_charge_e": 0.84, "moment_added_to_the_cell_muB": 3.0, "guest's_Hirshfeld_moment_muB": 3.2, "atoms": ["Cr 0.00 0.00 0.00", "As 0.38 -1.16 -2.07", "As 0.59 -0.90 2.18", "As 0.40 2.48 0.26", "As 2.39 -0.89 -0.73", "As -2.57 -0.69 0.04", "Ga -0.07 -3.27 1.81", "Ga -0.83 3.33 -1.76", "Ga -0.47 0.09 -4.00", "Ga -0.83 3.41 2.18", "Ga -0.38 0.13 4.14", "Ga -0.09 -3.52 -2.28", "Ga -3.82 0.18 -1.87", "Ga -3.75 0.18 2.01", "As 0.88 -4.24 -0.23", "Ga 2.81 3.30 0.35"]}, "in_the_perfect_crystal": {"nearest_atoms": "4 As at 2.46–2.48 Å", "ang_off_its_site": 0.06, "host_atoms_that_moved_over_0.3_bonds": 0, "Lowdin_charge_e": 0.86, "moment_added_to_the_cell_muB": 4.0, "guest's_Hirshfeld_moment_muB": 3.57, "charge_correction_eV": 0.05, "atoms": ["Cr 0.00 0.00 0.00", "As 1.15 -0.86 -2.00", "As -2.31 -0.86 -0.12", "As 1.25 -0.86 1.95", "As 0.03 2.48 -0.05", "Ga -3.43 -0.04 1.90", "Ga 0.07 -0.04 3.93", "Ga -1.12 3.28 1.93", "Ga 3.45 -0.04 -2.03", "Ga 0.03 -0.04 -4.01", "Ga 2.31 3.28 -0.03", "Ga -1.13 3.28 -2.03", "Ga 1.21 -3.28 1.98", "Ga -2.32 -3.28 -0.06", "Ga 3.52 -0.04 2.00", "Ga -3.49 -0.04 -2.06", "Ga 1.18 -3.29 -2.05"]}}, "run_times": ["r²SCAN relaxation of the host alone in the dipole's cell, with a search for lower electronic states, in our DFT code (576 atoms): 45 s on one H200.", "a search of a defect's sites and shapes, with the learned potential PET-OMat, 2 runs (576 atoms): 223 to 243 s each on 16 vCPUs (AMD EPYC).", "r²SCAN relaxation of the defect in the dipole's cell, with a search for lower electronic states, in our DFT code, 27 runs (576 atoms): 86 to 165 s each on one H100.", "relaxations with a learned potential, and not DFT, 8 runs (576 atoms): 3 to 8 s each on one shared H100.", "r²SCAN relaxation of the host after the guest has left, in the dipole's cell, with a search for lower electronic states, in our DFT code, 6 runs (576 atoms): 49 to 66 s each on one H100.", "HSE06 single point of the defect in the dipole's cell, with a search for lower electronic states, in our DFT code, 5 runs (576 atoms): 236 to 550 s each on one H100.", "HSE06 single point of the host alone in the dipole's cell, with a search for lower electronic states, in our DFT code (576 atoms): 92 s on one H200.", "r²SCAN relaxation of carriers that the clean core traps, in the dipole's cell, with a search for lower electronic states, in our DFT code (576 atoms): 54 s on one H200.", "r²SCAN relaxation of carriers that the clean core traps, in the dipole's cell, with a search for lower electronic states, in our DFT code, 7 runs (576 atoms): 51 to 119 s each on one H100.", "dielectric-dependent r²SCAN hybrid single point of the defect in the dipole's cell, with a search for lower electronic states, in our DFT code (576 atoms): 333 s on one H100.", "dielectric-dependent r²SCAN hybrid single point of the host alone in the dipole's cell, with a search for lower electronic states, in our DFT code (576 atoms): 111 s on one H200.", "r²SCAN relaxation of the host alone in the perfect supercell, with a search for lower electronic states, in our DFT code (576 atoms): 41 s on one H100.", "r²SCAN relaxation of the defect in the perfect supercell, with a search for lower electronic states, in our DFT code, 5 runs (576 atoms): 138 to 181 s each on one H200.", "HSE06 single point of the defect in the perfect supercell, with a search for lower electronic states, in our DFT code, 3 runs (576 atoms): 120 to 516 s each on one H200.", "HSE06 single point of the host alone in the perfect supercell, with a search for lower electronic states, in our DFT code (576 atoms): 87 s on one H200.", "HSE06 single point of the defect in the perfect supercell, with a search for lower electronic states, in our DFT code (576 atoms): 365 s on one H100.", "dielectric-dependent r²SCAN hybrid single point of the defect in the perfect supercell, with a search for lower electronic states, in our DFT code (576 atoms): 450 s on one H200.", "dielectric-dependent r²SCAN hybrid single point of the host alone in the perfect supercell, with a search for lower electronic states, in our DFT code (576 atoms): 114 s on one H200."]}